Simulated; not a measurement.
{"property": "migration barrier of a dopant or an impurity", "host": "InP", "host_structure": "zinc-blende", "guest": "Ga", "defect": "interstitial Ga", "charge": 3, "unpaired_electrons": 0, "choice_of_charge": "A rough first look in r²SCAN tried the charges +3 and +1. This one was taken as the lowest of those over part of the gap. It needn't be the stable one at a given Fermi level.", "definition": "The highest point of the lowest path that was found on which the guest can travel without end in at least one direction, counted from the defect's lowest form (a form is a relaxed local minimum), at a fixed charge and spin. As for diffusion in equilibrium, the path needn't pass through that form, though a guest that starts there has to get out of it first. The guest may take a host atom's site while that atom stays beside it (within 3.3 Å for the lowest form, unless the path has a lower one, and about 4.7 Å on the way, or 0.3 Å more in the larger cell). It leaves out the energy to form the defect, and any trapping at others.", "method": "Plane-wave PAW DFT in our DFT code, on the host's r²SCAN lattice, with the supercell fixed and all atoms free. Forms were relaxed from many starts and joined by climbing-image elastic bands, in r²SCAN at 420 eV, in 64 sites with 2×2×2 k-points. The search then went on from its low forms and hops in 216 sites with one mean-value k-point. In all it took 70 relaxations and 43 bands in r²SCAN. r²SCAN's barrier is from single points on the deciding structures, at 520 eV with 2×2×2 k-points. HSE06's adds to each of those the change from r²SCAN to HSE06 in the 64-site cell, where both relaxed the forms and the bands. HSE06 had no search of its own. The barrier has no spin polarisation. Single points at 420 eV, with the searches' k-points, then tested the lowest form and the highest saddle against r²SCAN's triplet and, if that lay under 2.5 eV above, against a start with opposite spins. Warnings about magnetism can come from those. A charged cell has a uniform background, and no correction, which would nearly cancel in a barrier. There is no zero-point, thermal, spin–orbit or added dispersion term.", "known_errors": "Against measured barriers of interstitials, r²SCAN missed 13 in covalent semiconductors, mostly silicon, by 0.11 eV on average (at worst 0.75 too low); 5 of H, Li and He in TiO₂, SnO₂ and In₂O₃ by 0.42 eV on average (at worst 1.15 too low); and 10 loosely measured ones, most in nitrides, by 0.43 eV on average (at worst 1.15 too low). HSE06 did about as well. None was of a halogen or in HfO₂, ZrO₂ or Al₂O₃, and a measured barrier can include trapping or be along a harder direction. The search can miss a lower form or path. A second one, with other random starts and twice the effort, moved 3 of 97 barriers by over 0.1 eV. VASP, on the same structures, came within 0.02 eV of 18 r²SCAN barriers of closed-shell defects in hosts with a gap, on average, and 0.11 at worst.", "migration_barrier_eV": {"r2SCAN": 1.39, "HSE06": 1.45}, "r2SCAN_barrier_is_for_travel": "in all three dimensions", "directions": {"about": "These are r²SCAN's as relaxed, and those by extent count from form A. Directions and planes are in the conventional cell, and stand for their equivalents, which together may span more dimensions than one path does. All but the lowest had a lighter search, and so are upper bounds.", "r2SCAN_barriers_by_extent_of_travel_eV": {"in all three dimensions": 1.4}}, "path": {"about": "Structures and energies here are r²SCAN's as relaxed, before the final single points, and energies count from form A. A letter stands for all of a form's copies by symmetry, and a hop may be taken either way. Up to five of the lowest forms are listed, with those on the path. Other atoms than those named may lie well off their sites.", "forms": {"A": {"r2SCAN_energy_eV": 0.0, "is": "Ga between the sites. Nearest to the guest are 4 P at 2.44 to 2.45 Å."}, "B": {"r2SCAN_energy_eV": 0.27, "is": "Ga on a site of In, with a displaced In atom 3.1 Å from it. Nearest to the guest are 4 P at 2.36 to 2.52 Å."}, "C": {"r2SCAN_energy_eV": 1.15, "is": "Ga 0.3 Å from a site of In, with a displaced In atom 2.8 Å from it. Nearest to the guest are 1 P at 2.29 Å, 3 P at 2.51 Å and 1 In at 2.78 Å."}, "D": {"r2SCAN_energy_eV": 1.71, "is": "Ga 0.4 Å from a site of In, with a displaced In atom 3.0 Å from it. Nearest to the guest are 4 P at 2.31 to 2.43 Å."}}, "hops": [{"hop": 1, "between": ["A", "B"], "largest_moves": "Ga by 2.8 Å and In by 2.8 Å", "r2SCAN_energies_along_it_eV": [0.0, 0.25, 0.98, 1.32, 1.4, 1.3, 0.89, 0.46, 0.27], "is_the_highest": true}, {"hop": 2, "between": ["C", "B"], "largest_moves": "In by 2.5 Å", "r2SCAN_energies_along_it_eV": [1.15, 1.19, 1.2, 1.18, 0.84, 0.51, 0.27]}], "a_sequence_of_hops_that_repeats": [1, 2, 2, 1], "at_the_highest_saddle": "Nearest to the guest are 2 P at 2.21 Å."}, "r2SCAN_as_relaxed_by_sites_in_the_supercell_eV": {"64": 1.33, "216": 1.4, "64, for the larger cell's form and saddle": 1.33}, "structures": {"about": "The cells are the host's r²SCAN ones. The atoms are those within 4.5 Å of the guest, in Å from it, as r²SCAN relaxed them. The saddle needn't lie beside the lowest form.", "space_group": "F-43m (216)", "conventional_cell_ang": [[5.907, 0.0, 0.0], [0.0, 5.907, 0.0], [0.0, 0.0, 5.907]], "supercell_ang": [[0.0, -17.722, 0.0], [-17.722, 0.0, 0.0], [0.0, 0.0, -17.722]], "lowest_form": ["Ga 0.00 0.00 0.00", "P -1.41 -1.41 1.41", "P 1.41 -1.41 -1.41", "P 1.41 1.42 1.41", "P -1.41 1.41 -1.41", "In 3.15 0.00 0.00", "In 0.00 0.00 -3.15", "In 0.00 -3.15 0.00", "In 0.00 0.00 3.15", "In -3.15 0.00 0.00", "In 0.00 3.16 0.00"], "highest_saddle": ["Ga 0.00 0.00 0.00", "P 1.54 -1.54 0.37", "P -1.54 1.54 0.36", "In -0.01 0.01 -2.86", "In -0.06 -3.05 1.84", "In 3.05 0.06 1.84", "In -3.05 -0.05 1.84", "In 0.05 3.05 1.84", "P 1.69 1.70 -2.93", "P -1.71 -1.69 -2.93", "P -1.49 -1.48 3.24", "P 1.48 1.49 3.24", "In -3.04 -3.04 -1.10", "In 3.04 3.04 -1.10", "In 2.99 -2.99 -1.36", "In -3.00 3.00 -1.36"]}, "warnings_in_any_run_including_those_set_aside": {"cutoff_below_recommended": "The cutoff of 420 eV is below the recommended 500 eV.", "neb_end_point": "The first end point is at least 0.199 eV higher than another geometry on the same side of the energy maximum, so the barrier from this end point is underestimated.", "lost_moment": "An atom or the cell lost its initial magnetic moment."}, "run_times": ["a first look at one charge, with several r²SCAN relaxations side by side, in our DFT code (65 atoms): 595 s on 16 vCPUs (AMD EPYC).", "a stretch of the search, which is many r²SCAN relaxations and elastic bands, in our DFT code, 3 runs (65 atoms): 1,998 to 6,066 s each on 16 vCPUs (AMD EPYC).", "r²SCAN single point, in our DFT code, 2 runs (65 atoms): 47 to 50 s each on 16 vCPUs (AMD EPYC).", "a stretch of the search, which is many r²SCAN relaxations and elastic bands, in our DFT code (217 atoms): 4,568 s on 32 vCPUs (AMD EPYC).", "r²SCAN single point, at the higher cutoff and on the finer mesh, in our DFT code, 5 runs (217 atoms): 347 to 432 s each on 16 vCPUs (AMD EPYC).", "relaxations in r²SCAN and then in HSE06, in our DFT code (65 atoms): 205 s on 16 vCPUs (AMD EPYC).", "elastic bands in r²SCAN and then in HSE06, with their ends' relaxations, in our DFT code, 4 runs (65 atoms): 1,123 to 1,628 s each on 16 vCPUs (AMD EPYC).", "HSE06 single point, in our DFT code (65 atoms): 221 s on 16 vCPUs (AMD EPYC).", "r²SCAN single points that test a closed shell against spin-polarised states, in our DFT code (217 atoms): 437 s on 32 vCPUs (AMD EPYC).", "r²SCAN and HSE06 single points that test a closed shell against spin-polarised states, in our DFT code, 2 runs (65 atoms): 1,115 to 1,204 s each on 16 vCPUs (AMD EPYC)."]}